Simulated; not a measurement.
{"property": "formation energy and charge levels of a defect in a 2D semiconductor or insulator", "host": "monolayer SnS₂ (1T)", "formula": "SnS2", "defect": "Ni on a site of S", "symbol": "Ni_S", "series": ["Atoms on a site of S, in monolayer SnS₂, with what is put in changing", "Monolayers with Ni on the site of an anion, with the host changing"], "method": "Plane-wave PAW DFT in our DFT code, on a free-standing monolayer that repeats only in its plane, with no symmetry and no vibrations. r²SCAN+rVV10 made 107 rough relaxations in a cell of 36 sites at one k-point, from different sites, remade bonds, random moves and net spins, and from the lowest neutral shapes among 120 relaxations in the learned potential PET-MAD and in another. r²SCAN+rVV10 relaxed the lowest few at each charge in the main cell of 108 sites at Γ, and HSE06, which has no dispersion here, relaxed the lowest few of those, and each charge's shape at the next. r²SCAN+rVV10 also tried HSE06's lowest. rev-vdW-DF2 relaxed only r²SCAN+rVV10's lowest, or failing that HSE06's. Each of these three functionals has its own lattice, which is held. Forces were brought under 0.025 eV/Å. The charges from −2 to +2 were tried. The screened hybrid is a single point on HSE06's structure. It is r²SCAN with a share of exact exchange that follows the sheet's calculated screening, from 13% at short range to 100% at long range. Spin–orbit coupling is only in the values that name it, which are single points with any moment along the normal. Each listed charge's lowest state in the main cell was tested by our DFT code's search for lower electronic states. A charged cell is corrected to a lone defect by our own form of the dielectric-slab correction (after Komsa and others, Phys. Rev. X 4, 031044), with r²SCAN+rVV10's static polarisabilities and the far atoms' potentials.", "lab_check_and_known_error": "This kind missed its lab check for levels, sites and ionisation energies, and passed it for the type of doping. The levels were measured by tunnelling in Mo and W dichalcogenides on substrates, while these sheets are free, and are themselves uncertain by 0.1 to 0.35 eV. With spin–orbit shifts added, HSE06's one-electron levels missed 21 measured depths by 0.30 eV on average (14% of the gap, against a mark of 10%), mostly by being shallower, and ordered 87% of clearly different pairs rightly. Its charge transition levels missed 12 by 0.29 eV (15%), the screened hybrid's by 0.27 (14%), and both ordered only 55% rightly. HSE06 had the measured type of doping in 24 of 26 cases, and the site, shape or spin in 10 of 14, some of them measured on thicker crystals, and two hosts' ionisation energies missed by 3% on average. Before doubtful measurements were set aside those were 25 of 29, 10 of 15 and, for three hosts, 6%. No formation energy was checked against a measurement. In r²SCAN+rVV10, and mostly in Mo and W dichalcogenides, a cell about twice as large moved formation energies and levels by 0.02 eV on average (under 1% of the mean energy or gap), though a shallow carrier's can move by 0.2. In that functional VASP repeated 49 formation energies to 0.02 eV on average (0.7% of their mean size), and 99 levels to under 0.01 eV (0.3% of the gap). In 59 cases from across this kind, a search with three times the starts found an HSE06 state that was over 0.1 eV lower (4% of a typical gap) at 10 of 195 charges, by up to 0.85 eV, though at none in a Mo or W dichalcogenide.", "definitions": "A defect counts as named while its guests stay near their sites and no other atom leaves its own by most of a bond. Other defects of the same atoms, such as swaps, weren't searched in full. Charge transition levels are thermodynamic, between the lowest shapes and spins found at each charge, and include the weakly screened energy of charging a sheet in vacuum. Of the band gaps, only the screened hybrid's and G₀W₀'s have that energy too, so a level just beyond another method's edge (a negative depth) can be inside a free sheet's gap. The screened hybrid's depths can be a few tenths of an eV too large, as its gap is mostly wider than G₀W₀'s and lacks spin–orbit coupling. A substrate or a dielectric would narrow the gap, and make donors and acceptors shallower. A carrier spreads over the cell if its mean weight on the outer half of the atoms is over 60% of that on all. A charge that is only such a carrier isn't counted, and a method that doesn't hold a charge has no value for its levels. A defect that is positive at mid-gap acts as a donor, and one that is negative as an acceptor, while a neutral one may still be a deep trap. There two charges are given where a level lies within 0.1 eV, and a neutral defect's spread carrier counts as given up. The screening length is 2π times the in-plane polarisability. One-electron levels are Kohn–Sham eigenvalues above that method's valence band, aligned by the far atoms with no charge correction. They're among the ten bands on either side of the last filled one, less those that spread over the cell. Without spin or spin–orbit coupling each holds two electrons. HSE06's solid reservoirs have r²SCAN+rVV10's cells, which are scaled to its own minimum unless they hold layers, chains or molecules. In a limit that is rich in one of the host's elements, the monolayer sets the other's, and no further compound is considered. A method in which the monolayer is unstable against its elements has no such limits. Heights count from the bent sheet, and nearest atoms are in Å from the defect's middle, with z along the normal. Moments are Hirshfeld's. A small v is a vacancy.", "notes": ["The functionals differ over magnetic metals, and HSE06 suits them least, so formation energies from metallic Ni are less sure, though the levels don't rest on that. In HSE06, r²SCAN+rVV10 and rev-vdW-DF2 that metal has 0.9, 0.7 and 0.6 μB, and a cohesion of 3.4, 4.8 and 4.9 eV an atom.", "In HSE06 and r²SCAN+rVV10 neutral Ni_S is metastable, since the same atoms are lower as another defect, which is described at the end. No barrier between them was calculated, and no other neutral value is of that form.", "Ni_S(+2) bends or strains the whole cell, so its energy depends on the cell's size.", "Ni_S(0) has opposed moments in HSE06, which favours them, so it may be a broken-symmetry stand-in for the true spin state. Its largest moment is 0.8 μB there, and 0.0 in r²SCAN+rVV10.", "At the charge +1 the atoms ended as another defect than HSE06's, or didn't settle, in rev-vdW-DF2, so those values are left out.", "At the charge -2 the atoms ended in HSE06 as another defect than when neutral, or didn't settle, so the levels and the stable charges leave it out.", "The charge +3 wasn't tried, and may be stable too.", "In HSE06 and the screened hybrid the charge +2 is stable over less than 0.15 eV, which is within the method's error."], "host_values": {"lattice_constants_Å": {"HSE06": [3.66], "r²SCAN+rVV10": [3.655], "rev-vdW-DF2": [3.683]}, "bonds_in_HSE06_Å": {"Sn–S": [2.56]}, "band_gap_eV": {"HSE06": 2.52, "screened hybrid": 3.58, "r²SCAN+rVV10": 1.95, "rev-vdW-DF2": 1.48, "r²SCAN+rVV10 with spin–orbit coupling": 1.96, "G₀W₀ from r²SCAN, on HSE06's structure": 3.38}, "valence_band_from_the_vacuum_eV": {"HSE06": -7.44, "screened hybrid": -8.03, "r²SCAN+rVV10": -7.11, "rev-vdW-DF2": -6.95, "r²SCAN+rVV10 with spin–orbit coupling": -7.11}, "static_screening_length_in_r²SCAN+rVV10_Å": 46.2, "carriers_trapped_by_the_perfect_sheet": {"about": "In the same cells and methods, the sheet with no defect was searched for a pair of holes or of electrons that traps itself, from joined atoms and broken bonds, and in HSE06 for a single carrier, from a few distortions. A positive depth means that they are lower trapped than in the band, and a negative one that the state is metastable. No barrier to trapping was calculated, and none of this was checked against a measurement.", "states": [{"carriers": "two holes", "structure_in_HSE06": "Of the host's atoms, these have drawn together: S–S from 3.66 to 2.11 Å. Of the host's atoms, these have drawn apart: S–Sn from 2.56 to 3.73 Å and S–Sn from 2.56 to 3.74 Å. The sheet bends by 0.2 Å across the cell.", "transition": "(+2/0)", "above_the_valence_band_eV": {"HSE06": 0.08, "screened hybrid": 0.51, "r²SCAN+rVV10": -0.37}}]}, "formation_energy_eV_per_formula_unit": {"HSE06": -1.36, "r²SCAN+rVV10": -1.38, "rev-vdW-DF2": -1.11}}, "formation_energy_when_neutral_eV": {"caution": "Some of these results are doubtful; see the notes after them.", "from fcc Ni and α-S": {"HSE06": 2.51, "r²SCAN+rVV10": 2.85, "rev-vdW-DF2": 2.26}, "on the two limits": "They are lower bounds, since a guest's own compounds with the host's elements may form first, which can raise them by several eV.", "Sn-rich, with Ni from fcc Ni": {"HSE06": 1.83, "r²SCAN+rVV10": 2.16, "rev-vdW-DF2": 1.71}, "S-rich, with Ni from fcc Ni": {"HSE06": 2.51, "r²SCAN+rVV10": 2.85, "rev-vdW-DF2": 2.26}, "notes_on_the_results": {"caution": ["At the charge 0 the same atoms were 1.1 eV lower as another defect, in HSE06, which isn't counted."]}}, "charge_with_the_Fermi_level_at_mid_gap": {"HSE06": "+1", "screened hybrid": "+1", "r²SCAN+rVV10": "+1 or 0"}, "charges_stable_within_the_gap": {"HSE06": [2, 1, 0, -1], "screened hybrid": [2, 1, 0, -1]}, "charge_transition_levels": [{"transition": "(+2/+1)", "caution": "Some of these results are doubtful; see the notes after them.", "from_the_vacuum_eV": {"HSE06": -7.27, "screened hybrid": -7.35, "r²SCAN+rVV10": -7.45, "r²SCAN+rVV10 with spin–orbit coupling": -7.44}, "above_the_valence_band_eV": {"HSE06": 0.17, "screened hybrid": 0.67, "r²SCAN+rVV10": -0.33, "r²SCAN+rVV10 with spin–orbit coupling": -0.33}, "below_the_conduction_band_eV": {"HSE06": 2.35, "screened hybrid": 2.91, "r²SCAN+rVV10": 2.29, "r²SCAN+rVV10 with spin–orbit coupling": 2.29}, "notes_on_the_results": {"caution": ["In HSE06 and the screened hybrid the perfect sheet's own level for trapped holes is deeper than this one or within 0.2 eV of it, so in this step the defect holds them little better, if at all. At the charge +2 the same atoms were 0.9 eV lower as another defect, in HSE06, which isn't counted. At the charge +1 the same atoms were 0.4 eV lower as another defect, in r²SCAN+rVV10's rough search, which isn't counted."]}}, {"transition": "(+1/0)", "caution": "Some of these results are doubtful; see the notes after them.", "from_the_vacuum_eV": {"HSE06": -5.76, "screened hybrid": -5.92, "r²SCAN+rVV10": -6.23, "r²SCAN+rVV10 with spin–orbit coupling": -6.22}, "above_the_valence_band_eV": {"HSE06": 1.68, "screened hybrid": 2.11, "r²SCAN+rVV10": 0.89, "r²SCAN+rVV10 with spin–orbit coupling": 0.89}, "below_the_conduction_band_eV": {"HSE06": 0.84, "screened hybrid": 1.48, "r²SCAN+rVV10": 1.07, "r²SCAN+rVV10 with spin–orbit coupling": 1.07}, "notes_on_the_results": {"caution": ["At the charge +1 the same atoms were 0.4 eV lower as another defect, in r²SCAN+rVV10's rough search, which isn't counted. At the charge 0 the same atoms were 1.1 eV lower as another defect, in HSE06, which isn't counted."]}}, {"transition": "(0/-1)", "caution": "Some of these results are doubtful; see the notes after them.", "from_the_vacuum_eV": {"HSE06": -5.3, "screened hybrid": -5.31, "r²SCAN+rVV10": -5.09, "rev-vdW-DF2": -5.26, "r²SCAN+rVV10 with spin–orbit coupling": -5.09}, "above_the_valence_band_eV": {"HSE06": 2.14, "screened hybrid": 2.72, "r²SCAN+rVV10": 2.02, "rev-vdW-DF2": 1.68, "r²SCAN+rVV10 with spin–orbit coupling": 2.02}, "below_the_conduction_band_eV": {"HSE06": 0.38, "screened hybrid": 0.87, "r²SCAN+rVV10": -0.07, "rev-vdW-DF2": -0.2, "r²SCAN+rVV10 with spin–orbit coupling": -0.07}, "notes_on_the_results": {"caution": ["At the charge 0 the same atoms were 1.1 eV lower as another defect, in HSE06, which isn't counted."]}}], "agreement_of_the_methods": "HSE06, r²SCAN+rVV10 and rev-vdW-DF2 agree on the sign of the formation energy from the elements, and span 0.59 eV, or 21% of the largest. HSE06, screened hybrid and r²SCAN+rVV10 agree on its charge at mid-gap, though a level lies close to there. From the vacuum, the 3 functionals' (+2/+1) levels span 0.18 eV, or 7% of HSE06's gap. From the vacuum, the 3 functionals' (+1/0) levels span 0.47 eV, or 19% of HSE06's gap. From the vacuum, the 4 functionals' (0/-1) levels span 0.22 eV, or 9% of HSE06's gap.", "states": [{"charge": 2, "method": "HSE06", "net_spin_μB": 2, "structure": "One Sn lies 1.47 Å along the normal and 0.44 Å sideways from a site of Sn, with 4 S at 2.35, 2.37, 2.40 and 2.53 Å and 1 Ni at 2.84 Å. From it, that site's other neighbours are 1 S at 4.03 Å. One Ni lies 0.86 Å along the normal and 0.93 Å sideways from a site of Sn, with 3 S at 2.28, 2.36 and 2.43 Å and 2 Sn at 2.70 and 2.84 Å. A site of S is empty, and around it Sn–Sn is 4.16 Å, against 3.66 Å in the perfect sheet. Those two sites are 2.56 Å apart. Of the host's atoms, these have drawn apart: S–Sn from 2.56 to 3.02 Å and S–Sn from 2.56 to 3.08 Å. The sheet bends by 0.7 Å across the cell.", "largest_moments_μB": ["Ni 1.50", "S 0.15", "S 0.10", "Sn 0.07"], "Bader_charges_e": ["Sn +1.59", "Ni +0.68"], "one_electron_levels_in_the_gap_eV": {"HSE06": ["0.50: up, filled, 64% on S, 25% on Sn, 11% on Ni", "0.20: down, filled, 64% on S, 18% on Ni, 18% on Sn", "2.17: down, empty, 41% on Ni, 39% on S, 20% on Sn"], "r²SCAN+rVV10 with spin–orbit coupling": ["0.18: filled", "0.53: filled", "1.21: empty", "1.58: empty", "1.79: empty"]}, "charge_correction_eV": 2.48, "nearest_atoms": ["Sn -0.55 0.81 -1.71", "Ni -0.22 -0.50 0.78", "S -0.40 1.92 0.55", "Sn 1.26 -2.75 0.86", "S -2.36 -0.73 1.55", "S -0.52 -1.51 -1.33", "S -2.76 1.58 -2.11", "S 1.59 1.63 -2.39", "Sn 3.48 0.43 -0.64", "Sn -2.54 -2.91 0.42", "S 3.02 -1.79 -1.34", "S 3.03 2.31 0.88", "Sn 1.38 3.54 -0.61", "Sn -2.46 3.57 -0.46", "S 4.96 -0.50 1.25", "Sn -4.22 0.29 -0.01", "S -0.78 -3.99 1.92", "S 3.31 -3.81 1.82", "S -0.58 4.58 -1.82"]}, {"charge": 1, "method": "HSE06", "net_spin_μB": 1, "structure": "One Ni lies 0.05 Å beyond the sheet's outer plane of atoms, with 2 S at 2.25 Å and 2 Sn at 2.48 and 2.94 Å. A site of S is empty, and around it Sn–Sn is 3.76, 3.87 and 4.02 Å, against 3.66 Å in the perfect sheet. Of the host's atoms, these have drawn apart: S–Sn from 2.56 to 3.26 Å. The sheet bends by 0.4 Å across the cell.", "largest_moments_μB": ["Ni 1.01"], "Bader_charges_e": ["Ni +0.40"], "one_electron_levels_in_the_gap_eV": {"HSE06": ["0.53: up, filled, 65% on S, 23% on Sn, 12% on Ni", "2.39: up, empty, 61% on S, 32% on Sn, 7% on Ni", "0.52: down, filled, 65% on S, 23% on Sn, 11% on Ni"], "r²SCAN+rVV10 with spin–orbit coupling": ["0.45 (×2): filled", "1.47: empty", "1.71: empty", "1.85: empty"]}, "charge_correction_eV": 0.63, "nearest_atoms": ["Ni -0.75 0.31 1.27", "Sn 0.63 -2.16 0.47", "S -2.89 -0.35 1.36", "S -0.98 2.55 1.06", "Sn -1.12 0.74 -1.14", "Sn 2.86 0.81 -0.57", "S 2.54 2.66 1.07", "S 2.64 -3.36 1.64", "S 2.53 -1.39 -1.48", "S -1.24 -1.55 -1.77", "S 4.38 -0.16 1.26", "Sn -2.96 -2.46 -0.03", "S -1.31 -3.51 1.61", "S 0.88 1.84 -1.99"], "next_states_found": [{"higher_by_eV": {"HSE06": 0.35}, "net_spin_μB": 1, "structure": "One Ni lies 0.21 Å outwards and 1.16 Å sideways from a site of S, with 2 S at 2.36 and 2.40 Å and 2 Sn at 2.62 and 2.76 Å. From it, that site's other neighbours are 1 Sn at 3.17 Å. Of the host's atoms, these have drawn apart: S–Sn from 2.56 to 3.45 Å and S–Sn from 2.56 to 3.49 Å. The sheet bends by 0.2 Å across the cell."}, {"higher_by_eV": {"HSE06": 0.91}, "net_spin_μB": 3, "structure": "One Sn lies 1.52 Å along the normal and 0.53 Å sideways from a site of Sn, with 4 S at 2.36 (×2), 2.38 and 2.54 Å and 1 Ni at 2.82 Å. From it, that site's other neighbours are 1 S at 4.02 Å. One Ni lies 0.74 Å along the normal and 0.95 Å sideways from a site of Sn, with 3 S at 2.30, 2.34 and 2.47 Å and 2 Sn at 2.70 and 2.82 Å. A site of S is empty, and around it Sn–Sn is 3.73 Å, against 3.66 Å in the perfect sheet. Those two sites are 2.56 Å apart. Of the host's atoms, these have drawn apart: S–Sn from 2.56 to 3.05 Å, S–Sn from 2.56 to 3.16 Å and S–Sn from 2.56 to 3.17 Å. The sheet bends by 0.6 Å across the cell."}]}, {"charge": 0, "method": "HSE06", "net_spin_μB": 0, "structure": "One Ni lies 0.21 Å inwards and 1.22 Å sideways from a site of S, with 2 S at 2.35 Å and 3 Sn at 2.44, 2.84 and 2.92 Å. The sheet bends by 0.4 Å across the cell.", "largest_moments_μB": ["Ni 0.81", "Sn -0.14", "Sn -0.11", "S -0.10", "S -0.09", "S -0.09", "S -0.08"], "Bader_charges_e": ["Ni +0.24"], "one_electron_levels_in_the_gap_eV": {"HSE06": ["0.07 (×2): up, filled, 92% on S, 8% on Sn", "0.63: up, filled, 64% on S, 21% on Sn, 15% on Ni", "2.17: up, empty, 60% on S, 35% on Sn, 5% on Ni", "0.42: down, filled, 67% on S, 20% on Sn, 13% on Ni", "1.04: down, filled, 57% on S, 27% on Sn, 17% on Ni"], "r²SCAN+rVV10 with spin–orbit coupling": ["0.02 (×2): filled", "0.06 (×2): filled", "0.39 (×2): filled", "0.47 (×2): filled", "1.89 (×2): empty"]}, "nearest_atoms": ["Ni 0.53 0.30 0.95", "Sn -0.49 -2.21 0.10", "S 1.14 2.56 1.06", "S 2.80 -0.29 1.07", "Sn -2.21 0.71 0.03", "Sn 1.31 0.75 -1.32", "S -2.32 -3.41 1.53", "S -4.12 -0.28 1.51", "S 1.37 -1.55 -2.01", "S -0.68 1.95 -2.00", "S -2.41 -1.38 -1.48", "S -2.32 2.96 1.35", "S 1.43 -3.48 1.37", "Sn 3.09 -2.44 -0.23", "Sn -0.57 3.90 -0.23"], "next_states_found": [{"higher_by_eV": {"HSE06": 0.13}, "net_spin_μB": 0, "structure": "One Ni lies 0.28 Å inwards and 1.14 Å sideways from a site of S, with 2 S at 2.34 Å and 3 Sn at 2.40 and 2.73 (×2) Å. The sheet bends by 0.4 Å across the cell."}, {"higher_by_eV": {"HSE06": 0.18}, "net_spin_μB": 2, "structure": "One Ni lies 1.42 Å from the sheet's middle plane, with 2 S at 2.24 and 2.26 Å and 2 Sn at 2.47 and 3.09 Å. A site of S is empty, and around it Sn–Sn is 3.54, 3.76 and 3.91 Å, against 3.66 Å in the perfect sheet. Of the host's atoms, these have drawn apart: S–Sn from 2.56 to 3.02 Å, S–Sn from 2.56 to 3.11 Å and S–Sn from 2.56 to 3.22 Å. The sheet bends by 0.3 Å across the cell."}]}, {"charge": -1, "method": "HSE06", "net_spin_μB": 1, "structure": "One Sn lies 1.18 Å along the normal from a site of Sn, with 3 S at 2.40 (×2) and 2.43 Å and 1 Ni at 2.45 Å. From it, that site's other neighbours are 2 S at 3.10 and 3.12 Å. One Ni lies 0.32 Å inwards and 1.32 Å sideways from a site of S, with 2 S at 2.33 Å and 3 Sn at 2.45 and 2.94 (×2) Å. Those two sites are 2.56 Å apart. Of the host's atoms, these have drawn apart: S–Sn from 2.56 to 3.06 Å and S–Sn from 2.56 to 3.07 Å. The sheet bends by 0.3 Å across the cell.", "largest_moments_μB": ["Ni 0.94", "Sn -0.06"], "Bader_charges_e": ["Sn +1.51", "Ni +0.32"], "one_electron_levels_in_the_gap_eV": {"HSE06": ["0.10: up, filled, 91% on S, 8% on Sn", "0.15: up, filled, 92% on S, 8% on Sn", "0.58: up, filled, 70% on S, 19% on Sn, 11% on Ni", "1.52: up, filled, 62% on S, 33% on Sn, 5% on Ni", "0.15: down, filled, 91% on S, 9% on Sn", "0.58: down, filled, 69% on S, 19% on Sn, 11% on Ni", "1.13: down, filled, 60% on S, 27% on Sn, 13% on Ni"], "r²SCAN+rVV10 with spin–orbit coupling": ["0.08 (×2): filled", "0.13 (×3): filled", "0.16: filled", "0.19: filled", "0.28: filled", "0.52 (×2): filled", "0.88: filled", "1.55: filled"]}, "charge_correction_eV": 0.57, "nearest_atoms": ["Sn 0.82 0.48 -1.37", "Ni 0.16 0.09 0.96", "S 0.70 2.35 1.10", "S 2.39 -0.58 1.11", "Sn -0.96 -2.50 0.18", "Sn -2.65 0.42 0.18", "S -1.06 1.78 -2.07", "S 1.00 -1.80 -2.07", "S 2.89 1.67 -1.85", "Sn 4.45 0.44 -0.13", "Sn 2.61 3.63 -0.14", "S -2.92 -1.68 -1.42", "Sn 2.62 -2.71 -0.23", "Sn -1.04 3.63 -0.23", "S -2.83 -3.74 1.59", "S -4.66 -0.58 1.59", "S 1.08 -3.83 1.42", "S -2.78 2.85 1.42"]}], "lowest_neutral_shapes_of_the_search": [{"method": "r²SCAN+rVV10, roughly, in the small cell", "above_the_lowest_eV": 0.0, "net_spin_μB": 0, "structure": "One Ni lies 0.29 Å inwards and 1.20 Å sideways from a site of S, with 2 S at 2.31 Å and 3 Sn at 2.40 and 2.77 (×2) Å. Of the host's atoms, these have drawn apart: S–Sn from 2.57 to 3.03 Å. The sheet bends by 0.2 Å across the cell."}, {"method": "r²SCAN+rVV10, roughly, in the small cell", "above_the_lowest_eV": 0.21, "net_spin_μB": 0, "structure": "One Ni lies 0.08 Å inwards from a site of S, with 3 Sn at 2.51 Å."}, {"method": "r²SCAN+rVV10, roughly, in the small cell", "above_the_lowest_eV": 0.35, "net_spin_μB": 0, "structure": "One Ni lies 0.13 Å inwards and 1.07 Å sideways from a site of S, with 3 Sn at 2.47, 2.51 and 2.63 Å and 2 S at 2.48 and 2.57 Å. Of the host's atoms, these have drawn apart: S–Sn from 2.57 to 3.49 Å."}, {"method": "r²SCAN+rVV10, roughly, in the small cell", "above_the_lowest_eV": 0.88, "net_spin_μB": 2, "structure": "One Ni lies 0.05 Å outwards and 0.74 Å sideways from a site of S, with 1 S at 2.26 Å and 3 Sn at 2.57, 2.60 and 2.89 Å. Of the host's atoms, these have drawn apart: S–Sn from 2.57 to 3.27 Å. The sheet bends by 0.2 Å across the cell."}], "the_same_neutral_atoms_as_another_defect": {"lower_by_eV": {"HSE06": 1.1, "r²SCAN+rVV10": 1.19}, "method": "HSE06", "net_spin_μB": 0, "structure": "One Ni lies 2.13 Å inwards from a site of S, with 3 S at 2.34 Å and 3 Sn at 2.41 Å."}, "run_times": ["r²SCAN+rVV10 single point in our DFT code (36 atoms): 12 s on 4 vCPUs (AMD EPYC).", "r²SCAN+rVV10 rough relaxations of the search, up to eight in turn, in our DFT code, 25 runs (36 atoms): 76 to 2,209 s each on 4 vCPUs (AMD EPYC, Intel Xeon).", "relaxations with a learned potential, and not DFT (36 atoms): 10 s on one shared H100.", "relaxations with the learned potential PET-MAD, and not DFT (36 atoms): 82 s on 16 vCPUs (AMD EPYC).", "r²SCAN+rVV10 single point in our DFT code, 7 runs (108 atoms): 27 to 175 s each on 16 vCPUs (AMD EPYC, AMD EPYC 9755, Intel Xeon).", "r²SCAN+rVV10 relaxation in our DFT code, 16 runs (108 atoms): 69 to 927 s each on 16 vCPUs (AMD EPYC, Intel Xeon).", "HSE06 single point in our DFT code (108 atoms): 14 s on one H100.", "HSE06 relaxation in our DFT code, 23 runs (108 atoms): 12 to 60 s each on one H100.", "r²SCAN+rVV10 search for a lower electronic state in our DFT code, 6 runs (108 atoms): 179 to 626 s each on 16 vCPUs (AMD EPYC, AMD EPYC 9755, Intel Xeon).", "HSE06 search for a lower electronic state in our DFT code, 6 runs (108 atoms): 36 to 51 s each on one H100.", "screened hybrid single point in our DFT code (108 atoms): 26 s on one H200.", "screened hybrid single point with a search for a lower electronic state in our DFT code, 5 runs (108 atoms): 90 to 108 s each on one H100.", "rev-vdW-DF2 single point in our DFT code (108 atoms): 23 s on 16 vCPUs (AMD EPYC).", "rev-vdW-DF2 relaxation with a search for a lower electronic state in our DFT code, 5 runs (108 atoms): 106 to 740 s each on 16 vCPUs (AMD EPYC, AMD EPYC 9755, Intel Xeon).", "r²SCAN+rVV10 spin–orbit single point in our DFT code (108 atoms): 13 s on one H200.", "r²SCAN+rVV10 spin–orbit single point with a search for a lower electronic state in our DFT code, 5 runs (108 atoms): 17 to 35 s each on one H100."]}